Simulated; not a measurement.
{"material": "amorphous La₀.₈Sm₀.₂O₁.₅ on 4H-SiC", "family": "amorphous insulators on GaN and silicon carbide", "design": {"channel": "4H-SiC", "host": "La", "guest": "Sm", "share": 0.2, "nitrogen": 0}, "what": "one periodic stack of partly crystallised La₀.₈Sm₀.₂O₁.₅ and 4H-SiC(0001), with two interfaces", "formula": "La27Sm7C120H24O63Si120", "method": "Quenched from the melt with the learned potential PET-MAD, and partly relaxed in r²SCAN (our DFT code) with the channel's inner planes held. The barriers use this stack's line-up, HSE06 edges for the channel, and dielectric-dependent PBE0 edges for the vibrating glass. The channel is two mirrored halves, whose backs are capped with hydrogen and face each other across a gap.", "check_against_measurements": {"summary": "Barriers for holes were compared with 18 photoemission values from three groups, mostly of simple oxides on GaN. A change of insulator within one group's values was 0.63 eV off, against 1.03 eV for predicting no change, but among the metal oxides alone it was hardly better than predicting no change. Barriers for electrons failed the same check (1.6 eV off, no better than no change), and oxynitrides, the interface's own dipole and the other properties are unchecked.", "properties": {"barrier for holes": {"bar": "missed, with an error in a change of 0.63 eV, where 0.5 was allowed and predicting no change gives 1.03", "least_change_taken_as_resolved": "0.65 eV"}}, "failed": {"barrier for electrons": "an error in a change of 1.63 eV, against a bar of 0.50 and 1.60 for predicting no change"}}, "known_limit": "Against 12 measured cases on GaN and SiC, ten of this method's conduction edges were within about 0.8 eV, as often high as low. MgO's was about 3 eV too low, and that of an oxide of Al and Ti 1.5 eV too high. So a change in the barrier for electrons between insulators was no better than predicting none. Where our DFT code holds a lanthanide's 4f shell in the core, it uses pslibrary's PAW files with an added f projector. That projector was set by agreement with VASP, so a repeat in VASP isn't wholly independent.", "caveats": ["The learned potential treated Sm as Y. DFT has Sm with its 4f shell in the core, so the edges leave out any 4f levels.", "By our own rule, a cell is partly crystallised if its cations' strongest Bragg peak is over half a perfect crystal's. Glassy ones have 0.15 to 0.4 of it, and some lie between.", "The hybrid's gaps of these glasses can miss those of real films by about 2 eV either way. Silica's is 9.9 eV against a measured 8.9 (Afanas'ev and Stesmans, 2000), and MgO's barriers on GaN are 2.3 eV for holes and 0.1 for electrons, against a measured 1.2 and 2.8 (Supardan and colleagues, 2019)."], "caution": "Some of these results are doubtful; see the notes after them.", "quench_ps": 13.8, "partly_crystallised": true, "strongest_bragg_peak_of_the_cations": 0.564, "barriers_ev": {"electrons": 1.725, "holes": 0.406}, "r2scan_gap_at_one_k_point_ev": 1.825, "largest_force_left_ev_angstrom": 0.285, "structure_from_learned_potential": {"lattice_angstrom": [[9.228, 5.328, 0.0], [-9.228, 5.328, 0.0], [0.0, 0.0, 45.963]], "sites_fractional": [["Si", 0.9985, 0.5012, 0.5984], ["Si", 0.1681, 0.8351, 0.5971], ["Si", 0.9977, 0.0006, 0.5973], ["Si", 0.1658, 0.3324, 0.5923], ["Si", 0.329, 0.6613, 0.5959], ["Si", 0.3334, 0.1718, 0.5969], ["Si", 0.4998, 0.5034, 0.596], ["Si", 0.6641, 0.8335, 0.5916], ["Si", 0.4963, 0.9978, 0.5978], ["Si", 0.6642, 0.3348, 0.5983], ["Si", 0.8343, 0.6713, 0.5973], ["Si", 0.8294, 0.1659, 0.5983], ["C", 0.1642, 0.6658, 0.5828], ["C", 0.3335, 0.0031, 0.583], ["C", 0.1639, 0.1648, 0.582], ["C", 0.3323, 0.4987, 0.5813], ["C", 0.4959, 0.8316, 0.5822], ["C", 0.5004, 0.3363, 0.5826], ["C", 0.6673, 0.6679, 0.5817], ["C", 0.8325, 0.0024, 0.5825], ["C", 0.6643, 0.1667, 0.5838], ["C", 0.8323, 0.5016, 0.5839], ["C", 0.0006, 0.8357, 0.5829], ["C", 0.9966, 0.3332, 0.5833], ["Si", 0.1656, 0.6664, 0.5419], ["Si", 0.3336, 0.0008, 0.542], ["Si", 0.1663, 0.166, 0.5412], ["Si", 0.333, 0.4994, 0.5407], ["Si", 0.4991, 0.8333, 0.5412], ["Si", 0.5004, 0.3336, 0.5418], ["Si", 0.6671, 0.6667, 0.5409], ["Si", 0.8333, 0.0006, 0.5413], ["Si", 0.666, 0.1669, 0.5424], ["Si", 0.8333, 0.5004, 0.5424], ["Si", 0.0003, 0.8337, 0.542], ["Si", 0.9992, 0.3334, 0.5417], ["C", 0.1667, 0.5, 0.5279], ["C", 0.3333, 0.8333, 0.5279], ["C", 0.1667, 1.0, 0.5279], ["C", 0.3333, 0.3333, 0.5279], ["C", 0.5, 0.6667, 0.5279], ["C", 0.5, 0.1667, 0.5279], ["C", 0.6667, 0.5, 0.5279], ["C", 0.8333, 0.8333, 0.5279], ["C", 0.6667, 1.0, 0.5279], ["C", 0.8333, 0.3333, 0.5279], ["C", 0.0, 0.6667, 0.5279], ["C", 0.0, 0.1667, 0.5279], ["Si", 0.1667, 0.5, 0.4867], ["Si", 0.3333, 0.8333, 0.4867], ["Si", 0.1667, 1.0, 0.4867], ["Si", 0.3333, 0.3333, 0.4867], ["Si", 0.5, 0.6667, 0.4867], ["Si", 0.5, 0.1667, 0.4867], ["Si", 0.6667, 0.5, 0.4867], ["Si", 0.8333, 0.8333, 0.4867], ["Si", 0.6667, 1.0, 0.4867], ["Si", 0.8333, 0.3333, 0.4867], ["Si", 0.0, 0.6667, 0.4867], ["Si", 0.0, 0.1667, 0.4867], ["C", 0.1667, 0.6667, 0.4729], ["C", 0.3333, 0.0, 0.4729], ["C", 0.1667, 0.1667, 0.4729], ["C", 0.3333, 0.5, 0.4729], ["C", 0.5, 0.8333, 0.4729], ["C", 0.5, 0.3333, 0.4729], ["C", 0.6667, 0.6667, 0.4729], ["C", 0.8333, 0.0, 0.4729], ["C", 0.6667, 0.1667, 0.4729], ["C", 0.8333, 0.5, 0.4729], ["C", 0.0, 0.8333, 0.4729], ["C", 0.0, 0.3333, 0.4729], ["Si", 0.1667, 0.6667, 0.4319], ["Si", 0.3333, 0.0, 0.4319], ["Si", 0.1667, 0.1667, 0.4319], ["Si", 0.3333, 0.5, 0.4319], ["Si", 0.5, 0.8333, 0.4319], ["Si", 0.5, 0.3333, 0.4319], ["Si", 0.6667, 0.6667, 0.4319], ["Si", 0.8333, 0.0, 0.4319], ["Si", 0.6667, 0.1667, 0.4319], ["Si", 0.8333, 0.5, 0.4319], ["Si", 0.0, 0.8333, 0.4319], ["Si", 0.0, 0.3333, 0.4319], ["C", 1.0, 0.5, 0.4183], ["C", 0.1667, 0.8333, 0.4183], ["C", 0.0, 0.0, 0.4183], ["C", 0.1667, 0.3333, 0.4183], ["C", 0.3333, 0.6667, 0.4183], ["C", 0.3333, 0.1667, 0.4183], ["C", 0.5, 0.5, 0.4183], ["C", 0.6667, 0.8333, 0.4183], ["C", 0.5, 1.0, 0.4183], ["C", 0.6667, 0.3333, 0.4183], ["C", 0.8333, 0.6667, 0.4183], ["C", 0.8333, 0.1667, 0.4183], ["Si", 1.0, 0.5, 0.3771], ["Si", 0.1667, 0.8333, 0.3771], ["Si", 0.0, 0.0, 0.3771], ["Si", 0.1667, 0.3333, 0.3771], ["Si", 0.3333, 0.6667, 0.3771], ["Si", 0.3333, 0.1667, 0.3771], ["Si", 0.5, 0.5, 0.3771], ["Si", 0.6667, 0.8333, 0.3771], ["Si", 0.5, 1.0, 0.3771], ["Si", 0.6667, 0.3333, 0.3771], ["Si", 0.8333, 0.6667, 0.3771], ["Si", 0.8333, 0.1667, 0.3771], ["C", 0.1667, 0.6667, 0.3634], ["C", 0.3333, 0.0, 0.3634], ["C", 0.1667, 0.1667, 0.3634], ["C", 0.3333, 0.5, 0.3634], ["C", 0.5, 0.8333, 0.3634], ["C", 0.5, 0.3333, 0.3634], ["C", 0.6667, 0.6667, 0.3634], ["C", 0.8333, 0.0, 0.3634], ["C", 0.6667, 0.1667, 0.3634], ["C", 0.8333, 0.5, 0.3634], ["C", 0.0, 0.8333, 0.3634], ["C", 0.0, 0.3333, 0.3634], ["H", 0.1667, 0.6667, 0.3401], ["H", 0.3333, 0.0, 0.3401], ["H", 0.1667, 0.1667, 0.3401], ["H", 0.3333, 0.5, 0.3401], ["H", 0.5, 0.8333, 0.3401], ["H", 0.5, 0.3333, 0.3401], ["H", 0.6667, 0.6667, 0.3401], ["H", 0.8333, 0.0, 0.3401], ["H", 0.6667, 0.1667, 0.3401], ["H", 0.8333, 0.5, 0.3401], ["H", 0.0, 0.8333, 0.3401], ["H", 0.0, 0.3333, 0.3401], ["Si", 0.0022, 0.5013, 0.9985], ["Si", 0.1679, 0.8333, 0.9993], ["Si", 0.0027, 0.0042, 0.9991], ["Si", 0.1707, 0.3394, 0.9997], ["Si", 0.3358, 0.6687, 0.0037], ["Si", 0.3331, 0.1673, 0.005], ["Si", 0.5013, 0.5011, 0.9995], ["Si", 0.6686, 0.8357, 0.9981], ["Si", 0.4991, 0.0021, 0.9996], ["Si", 0.6677, 0.332, 0.9983], ["Si", 0.8326, 0.666, 0.9982], ["Si", 0.8371, 0.169, 0.9981], ["C", 0.1672, 0.6674, 0.014], ["C", 0.3324, 0.9995, 0.0144], ["C", 0.1672, 0.1703, 0.0143], ["C", 0.3368, 0.5024, 0.0145], ["C", 0.5026, 0.8366, 0.0137], ["C", 0.5026, 0.3349, 0.0139], ["C", 0.6676, 0.6681, 0.0129], ["C", 0.8349, 0.0016, 0.0129], ["C", 0.6684, 0.1671, 0.0131], ["C", 0.834, 0.5001, 0.0127], ["C", 0.0004, 0.8342, 0.0127], ["C", 0.002, 0.3356, 0.0132], ["Si", 0.1664, 0.6664, 0.055], ["Si", 0.333, 0.9998, 0.0553], ["Si", 0.1662, 0.167, 0.0552], ["Si", 0.334, 0.5006, 0.0553], ["Si", 0.5009, 0.834, 0.0548], ["Si", 0.5009, 0.3338, 0.055], ["Si", 0.6672, 0.6673, 0.0541], ["Si", 0.8334, 0.0001, 0.0541], ["Si", 0.6676, 0.1671, 0.0541], ["Si", 0.8334, 0.4998, 0.054], ["Si", 0.9995, 0.8332, 0.0541], ["Si", 0.9998, 0.3335, 0.0542], ["C", 0.1667, 0.5, 0.0684], ["C", 0.3333, 0.8333, 0.0684], ["C", 0.1667, 1.0, 0.0684], ["C", 0.3333, 0.3333, 0.0684], ["C", 0.5, 0.6667, 0.0684], ["C", 0.5, 0.1667, 0.0684], ["C", 0.6667, 0.5, 0.0684], ["C", 0.8333, 0.8333, 0.0684], ["C", 0.6667, 1.0, 0.0684], ["C", 0.8333, 0.3333, 0.0684], ["C", 0.0, 0.6667, 0.0684], ["C", 0.0, 0.1667, 0.0684], ["Si", 0.1667, 0.5, 0.1096], ["Si", 0.3333, 0.8333, 0.1096], ["Si", 0.1667, 1.0, 0.1096], ["Si", 0.3333, 0.3333, 0.1096], ["Si", 0.5, 0.6667, 0.1096], ["Si", 0.5, 0.1667, 0.1096], ["Si", 0.6667, 0.5, 0.1096], ["Si", 0.8333, 0.8333, 0.1096], ["Si", 0.6667, 1.0, 0.1096], ["Si", 0.8333, 0.3333, 0.1096], ["Si", 0.0, 0.6667, 0.1096], ["Si", 0.0, 0.1667, 0.1096], ["C", 0.1667, 0.6667, 0.1233], ["C", 0.3333, 0.0, 0.1233], ["C", 0.1667, 0.1667, 0.1233], ["C", 0.3333, 0.5, 0.1233], ["C", 0.5, 0.8333, 0.1233], ["C", 0.5, 0.3333, 0.1233], ["C", 0.6667, 0.6667, 0.1233], ["C", 0.8333, 0.0, 0.1233], ["C", 0.6667, 0.1667, 0.1233], ["C", 0.8333, 0.5, 0.1233], ["C", 0.0, 0.8333, 0.1233], ["C", 0.0, 0.3333, 0.1233], ["Si", 0.1667, 0.6667, 0.1644], ["Si", 0.3333, 0.0, 0.1644], ["Si", 0.1667, 0.1667, 0.1644], ["Si", 0.3333, 0.5, 0.1644], ["Si", 0.5, 0.8333, 0.1644], ["Si", 0.5, 0.3333, 0.1644], ["Si", 0.6667, 0.6667, 0.1644], ["Si", 0.8333, 0.0, 0.1644], ["Si", 0.6667, 0.1667, 0.1644], ["Si", 0.8333, 0.5, 0.1644], ["Si", 0.0, 0.8333, 0.1644], ["Si", 0.0, 0.3333, 0.1644], ["C", 1.0, 0.5, 0.1779], ["C", 0.1667, 0.8333, 0.1779], ["C", 0.0, 0.0, 0.1779], ["C", 0.1667, 0.3333, 0.1779], ["C", 0.3333, 0.6667, 0.1779], ["C", 0.3333, 0.1667, 0.1779], ["C", 0.5, 0.5, 0.1779], ["C", 0.6667, 0.8333, 0.1779], ["C", 0.5, 1.0, 0.1779], ["C", 0.6667, 0.3333, 0.1779], ["C", 0.8333, 0.6667, 0.1779], ["C", 0.8333, 0.1667, 0.1779], ["Si", 1.0, 0.5, 0.2191], ["Si", 0.1667, 0.8333, 0.2191], ["Si", 0.0, 0.0, 0.2191], ["Si", 0.1667, 0.3333, 0.2191], ["Si", 0.3333, 0.6667, 0.2191], ["Si", 0.3333, 0.1667, 0.2191], ["Si", 0.5, 0.5, 0.2191], ["Si", 0.6667, 0.8333, 0.2191], ["Si", 0.5, 1.0, 0.2191], ["Si", 0.6667, 0.3333, 0.2191], ["Si", 0.8333, 0.6667, 0.2191], ["Si", 0.8333, 0.1667, 0.2191], ["C", 0.1667, 0.6667, 0.2328], ["C", 0.3333, 0.0, 0.2328], ["C", 0.1667, 0.1667, 0.2328], ["C", 0.3333, 0.5, 0.2328], ["C", 0.5, 0.8333, 0.2328], ["C", 0.5, 0.3333, 0.2328], ["C", 0.6667, 0.6667, 0.2328], ["C", 0.8333, 0.0, 0.2328], ["C", 0.6667, 0.1667, 0.2328], ["C", 0.8333, 0.5, 0.2328], ["C", 0.0, 0.8333, 0.2328], ["C", 0.0, 0.3333, 0.2328], ["H", 0.1667, 0.6667, 0.2561], ["H", 0.3333, 0.0, 0.2561], ["H", 0.1667, 0.1667, 0.2561], ["H", 0.3333, 0.5, 0.2561], ["H", 0.5, 0.8333, 0.2561], ["H", 0.5, 0.3333, 0.2561], ["H", 0.6667, 0.6667, 0.2561], ["H", 0.8333, 0.0, 0.2561], ["H", 0.6667, 0.1667, 0.2561], ["H", 0.8333, 0.5, 0.2561], ["H", 0.0, 0.8333, 0.2561], ["H", 0.0, 0.3333, 0.2561], ["La", 0.8313, 0.3352, 0.7377], ["O", 0.7081, 0.8637, 0.8455], ["O", 0.3131, 0.3538, 0.9062], ["La", 0.3059, 0.4452, 0.8604], ["O", 0.0821, 0.4437, 0.9033], ["O", 0.6609, 0.837, 0.9632], ["Sm", 0.281, 0.4892, 0.7247], ["O", 0.0033, 0.0476, 0.7828], ["La", 0.1469, 0.7826, 0.7357], ["La", 0.909, 0.3102, 0.8643], ["O", 0.9914, 0.0052, 0.6323], ["O", 0.1728, 0.8276, 0.9645], ["O", 0.1412, 0.7903, 0.6864], ["O", 0.3114, 0.4765, 0.7981], ["La", 0.5291, 0.9027, 0.8609], ["O", 0.8303, 0.666, 0.9628], ["La", 0.4098, 0.2073, 0.7312], ["O", 0.5689, 0.1132, 0.739], ["Sm", 0.3195, 0.7745, 0.6639], ["Sm", 0.9012, 0.9329, 0.873], ["La", 0.4184, 0.2561, 0.9355], ["O", 0.0405, 0.8851, 0.844], ["O", 0.3989, 0.2038, 0.7829], ["O", 0.6085, 0.4361, 0.9103], ["La", 0.0715, 0.3343, 0.6622], ["O", 0.8261, 0.7644, 0.9057], ["O", 0.8114, 0.1664, 0.7758], ["O", 0.7403, 0.2647, 0.9033], ["La", 0.0558, 0.2916, 0.7957], ["La", 0.0617, 0.2227, 0.9254], ["O", 0.4906, 0.9782, 0.6327], ["O", 0.3268, 0.645, 0.6303], ["O", 0.9956, 0.4918, 0.6337], ["La", 0.9803, 0.0814, 0.7299], ["O", 0.7369, 0.8721, 0.7419], ["O", 0.1924, 0.5472, 0.687], ["O", 0.6581, 0.3349, 0.6336], ["O", 0.9186, 0.5991, 0.7276], ["La", 0.5725, 0.2847, 0.867], ["O", 0.8315, 0.1633, 0.6334], ["O", 0.475, 0.4644, 0.7405], ["O", 0.658, 0.3271, 0.9632], ["O", 0.3288, 0.7087, 0.7433], ["Sm", 0.4993, 0.4435, 0.7927], ["O", 0.4795, 0.7858, 0.9088], ["La", 0.4988, 0.38, 0.6667], ["La", 0.6047, 0.6549, 0.9262], ["O", 0.1064, 0.0266, 0.9031], ["O", 0.0327, 0.4853, 0.813], ["La", 0.754, 0.9008, 0.796], ["O", 0.1149, 0.7486, 0.9069], ["O", 0.1759, 0.8359, 0.632], ["La", 0.2867, 0.6844, 0.8001], ["O", 0.0206, 0.021, 0.9641], ["La", 0.1683, 0.0097, 0.6676], ["Sm", 0.5474, 0.8991, 0.7363], ["Sm", 0.013, 0.849, 0.9361], ["O", 0.8793, 0.2058, 0.697], ["O", 0.7089, 0.3678, 0.6947], ["O", 0.3268, 0.1883, 0.6315], ["O", 0.4944, 0.4897, 0.9647], ["O", 0.0817, 0.3466, 0.745], ["O", 0.9343, 0.9257, 0.6909], ["O", 0.5418, 0.8775, 0.6873], ["O", 0.0126, 0.5115, 0.9634], ["O", 0.1764, 0.0186, 0.7345], ["La", 0.5927, 0.1455, 0.7952], ["O", 0.4163, 0.1276, 0.6839], ["O", 0.8122, 0.4664, 0.8554], ["O", 0.5278, 0.8927, 0.7887], ["O", 0.8314, 0.6844, 0.6324], ["O", 0.4844, 0.9997, 0.965], ["O", 0.4256, 0.09, 0.9006], ["La", 0.6456, 0.1441, 0.6705], ["O", 0.3454, 0.6828, 0.8478], ["O", 0.2421, 0.2954, 0.6919], ["O", 0.1882, 0.3511, 0.9652], ["La", 0.1849, 0.0077, 0.8038], ["O", 0.7077, 0.6622, 0.7887], ["Sm", 0.2191, 0.9359, 0.8772], ["La", 0.7236, 0.6409, 0.7362], ["La", 0.8993, 0.5845, 0.6715], ["O", 0.6867, 0.6239, 0.6855], ["O", 0.0855, 0.2494, 0.8461], ["La", 0.8347, 0.4759, 0.9255], ["O", 0.7143, 0.4005, 0.7795], ["O", 0.8492, 0.0815, 0.8966], ["O", 0.5059, 0.5231, 0.6305], ["O", 0.6813, 0.15, 0.842], ["O", 0.3653, 0.0049, 0.8376], ["O", 0.4777, 0.4012, 0.8394], ["La", 0.8876, 0.5889, 0.8133], ["La", 0.6506, 0.046, 0.9294], ["O", 0.8443, 0.1718, 0.963], ["La", 0.229, 0.6536, 0.931], ["La", 0.7444, 0.8328, 0.6617], ["O", 0.1235, 0.778, 0.7874]]}, "structure_after_r2scan": {"lattice_angstrom": [[9.228, 5.328, 0.0], [-9.228, 5.328, 0.0], [0.0, 0.0, 45.963]], "sites_fractional": [["Si", 0.0005, 0.5003, 0.5984], ["Si", 0.1697, 0.8339, 0.5965], ["Si", 0.9977, 0.9982, 0.5969], ["Si", 0.1667, 0.3316, 0.5876], ["Si", 0.3291, 0.6605, 0.5958], ["Si", 0.3345, 0.1688, 0.5972], ["Si", 0.5003, 0.5, 0.5966], ["Si", 0.6638, 0.8321, 0.587], ["Si", 0.4973, 0.9964, 0.5969], ["Si", 0.6649, 0.3331, 0.5989], ["Si", 0.8376, 0.6697, 0.5975], ["Si", 0.8276, 0.1634, 0.5981], ["C", 0.1652, 0.6645, 0.5825], ["C", 0.3345, 0.0022, 0.5826], ["C", 0.1651, 0.1637, 0.5821], ["C", 0.334, 0.4979, 0.5813], ["C", 0.4958, 0.8294, 0.5815], ["C", 0.5008, 0.3344, 0.583], ["C", 0.6679, 0.6662, 0.5823], ["C", 0.8319, 0.0003, 0.5823], ["C", 0.6647, 0.166, 0.5836], ["C", 0.8332, 0.4996, 0.5841], ["C", 0.0016, 0.8345, 0.5827], ["C", 0.9976, 0.331, 0.5834], ["Si", 0.1656, 0.6662, 0.5419], ["Si", 0.3342, 0.0012, 0.542], ["Si", 0.1669, 0.1653, 0.5408], ["Si", 0.3337, 0.4996, 0.5404], ["Si", 0.4984, 0.8331, 0.5405], ["Si", 0.5005, 0.3329, 0.5422], ["Si", 0.6673, 0.6658, 0.5408], ["Si", 0.8333, 0.0004, 0.5408], ["Si", 0.6658, 0.167, 0.5425], ["Si", 0.8338, 0.5003, 0.5427], ["Si", 0.0006, 0.8332, 0.542], ["Si", 0.9988, 0.3334, 0.5412], ["C", 0.1667, 0.5, 0.5279], ["C", 0.3333, 0.8333, 0.5279], ["C", 0.1667, 1.0, 0.5279], ["C", 0.3333, 0.3333, 0.5279], ["C", 0.5, 0.6667, 0.5279], ["C", 0.5, 0.1667, 0.5279], ["C", 0.6667, 0.5, 0.5279], ["C", 0.8333, 0.8333, 0.5279], ["C", 0.6667, 1.0, 0.5279], ["C", 0.8333, 0.3333, 0.5279], ["C", 0.0, 0.6667, 0.5279], ["C", 0.0, 0.1667, 0.5279], ["Si", 0.1667, 0.5, 0.4867], ["Si", 0.3333, 0.8333, 0.4867], ["Si", 0.1667, 1.0, 0.4867], ["Si", 0.3333, 0.3333, 0.4867], ["Si", 0.5, 0.6667, 0.4867], ["Si", 0.5, 0.1667, 0.4867], ["Si", 0.6667, 0.5, 0.4867], ["Si", 0.8333, 0.8333, 0.4867], ["Si", 0.6667, 1.0, 0.4867], ["Si", 0.8333, 0.3333, 0.4867], ["Si", 0.0, 0.6667, 0.4867], ["Si", 0.0, 0.1667, 0.4867], ["C", 0.1667, 0.6667, 0.4729], ["C", 0.3333, 0.0, 0.4729], ["C", 0.1667, 0.1667, 0.4729], ["C", 0.3333, 0.5, 0.4729], ["C", 0.5, 0.8333, 0.4729], ["C", 0.5, 0.3333, 0.4729], ["C", 0.6667, 0.6667, 0.4729], ["C", 0.8333, 0.0, 0.4729], ["C", 0.6667, 0.1667, 0.4729], ["C", 0.8333, 0.5, 0.4729], ["C", 0.0, 0.8333, 0.4729], ["C", 0.0, 0.3333, 0.4729], ["Si", 0.1667, 0.6667, 0.4319], ["Si", 0.3333, 0.0, 0.4319], ["Si", 0.1667, 0.1667, 0.4319], ["Si", 0.3333, 0.5, 0.4319], ["Si", 0.5, 0.8333, 0.4319], ["Si", 0.5, 0.3333, 0.4319], ["Si", 0.6667, 0.6667, 0.4319], ["Si", 0.8333, 0.0, 0.4319], ["Si", 0.6667, 0.1667, 0.4319], ["Si", 0.8333, 0.5, 0.4319], ["Si", 0.0, 0.8333, 0.4319], ["Si", 0.0, 0.3333, 0.4319], ["C", 1.0, 0.5, 0.4183], ["C", 0.1667, 0.8333, 0.4183], ["C", 0.0, 0.0, 0.4183], ["C", 0.1667, 0.3333, 0.4183], ["C", 0.3333, 0.6667, 0.4183], ["C", 0.3333, 0.1667, 0.4183], ["C", 0.5, 0.5, 0.4183], ["C", 0.6667, 0.8333, 0.4183], ["C", 0.5, 1.0, 0.4183], ["C", 0.6667, 0.3333, 0.4183], ["C", 0.8333, 0.6667, 0.4183], ["C", 0.8333, 0.1667, 0.4183], ["Si", 1.0, 0.5, 0.3771], ["Si", 0.1667, 0.8333, 0.3771], ["Si", 0.0, 0.0, 0.3771], ["Si", 0.1667, 0.3333, 0.3771], ["Si", 0.3333, 0.6667, 0.3771], ["Si", 0.3333, 0.1667, 0.3771], ["Si", 0.5, 0.5, 0.3771], ["Si", 0.6667, 0.8333, 0.3771], ["Si", 0.5, 1.0, 0.3771], ["Si", 0.6667, 0.3333, 0.3771], ["Si", 0.8333, 0.6667, 0.3771], ["Si", 0.8333, 0.1667, 0.3771], ["C", 0.1667, 0.6667, 0.3634], ["C", 0.3333, 0.0, 0.3634], ["C", 0.1667, 0.1667, 0.3634], ["C", 0.3333, 0.5, 0.3634], ["C", 0.5, 0.8333, 0.3634], ["C", 0.5, 0.3333, 0.3634], ["C", 0.6667, 0.6667, 0.3634], ["C", 0.8333, 0.0, 0.3634], ["C", 0.6667, 0.1667, 0.3634], ["C", 0.8333, 0.5, 0.3634], ["C", 0.0, 0.8333, 0.3634], ["C", 0.0, 0.3333, 0.3634], ["H", 0.1667, 0.6667, 0.3401], ["H", 0.3333, 0.0, 0.3401], ["H", 0.1667, 0.1667, 0.3401], ["H", 0.3333, 0.5, 0.3401], ["H", 0.5, 0.8333, 0.3401], ["H", 0.5, 0.3333, 0.3401], ["H", 0.6667, 0.6667, 0.3401], ["H", 0.8333, 0.0, 0.3401], ["H", 0.6667, 0.1667, 0.3401], ["H", 0.8333, 0.5, 0.3401], ["H", 0.0, 0.8333, 0.3401], ["H", 0.0, 0.3333, 0.3401], ["Si", 0.0001, 0.4978, 0.9978], ["Si", 0.1661, 0.8322, 0.9993], ["Si", 0.0, 0.0032, 0.0001], ["Si", 0.17, 0.3361, 0.0001], ["Si", 0.335, 0.669, 0.0087], ["Si", 0.3319, 0.1661, 0.0092], ["Si", 0.5034, 0.5057, 0.9994], ["Si", 0.6676, 0.8347, 0.9982], ["Si", 0.498, 0.0015, 1.0], ["Si", 0.666, 0.3307, 0.9975], ["Si", 0.8322, 0.6665, 0.9984], ["Si", 0.8331, 0.1666, 0.9983], ["C", 0.1655, 0.6658, 0.0138], ["C", 0.3311, 0.9986, 0.0147], ["C", 0.1665, 0.1686, 0.015], ["C", 0.3358, 0.502, 0.0145], ["C", 0.5018, 0.8362, 0.0141], ["C", 0.5006, 0.3351, 0.0132], ["C", 0.6681, 0.6688, 0.0134], ["C", 0.8327, 0.0006, 0.0133], ["C", 0.6666, 0.1668, 0.0132], ["C", 0.8332, 0.499, 0.0121], ["C", 0.0001, 0.8341, 0.013], ["C", 0.0012, 0.3334, 0.0129], ["Si", 0.1651, 0.6658, 0.0553], ["Si", 0.3326, 0.9993, 0.0558], ["Si", 0.1653, 0.1664, 0.0559], ["Si", 0.3337, 0.5002, 0.0557], ["Si", 0.5016, 0.8344, 0.0554], ["Si", 0.5014, 0.3343, 0.0552], ["Si", 0.6676, 0.6677, 0.0541], ["Si", 0.8328, 0.9994, 0.054], ["Si", 0.6675, 0.1673, 0.054], ["Si", 0.8332, 0.499, 0.0535], ["Si", 0.9992, 0.833, 0.054], ["Si", 0.9993, 0.333, 0.0539], ["C", 0.1667, 0.5, 0.0684], ["C", 0.3333, 0.8333, 0.0684], ["C", 0.1667, 1.0, 0.0684], ["C", 0.3333, 0.3333, 0.0684], ["C", 0.5, 0.6667, 0.0684], ["C", 0.5, 0.1667, 0.0684], ["C", 0.6667, 0.5, 0.0684], ["C", 0.8333, 0.8333, 0.0684], ["C", 0.6667, 1.0, 0.0684], ["C", 0.8333, 0.3333, 0.0684], ["C", 0.0, 0.6667, 0.0684], ["C", 0.0, 0.1667, 0.0684], ["Si", 0.1667, 0.5, 0.1096], ["Si", 0.3333, 0.8333, 0.1096], ["Si", 0.1667, 1.0, 0.1096], ["Si", 0.3333, 0.3333, 0.1096], ["Si", 0.5, 0.6667, 0.1096], ["Si", 0.5, 0.1667, 0.1096], ["Si", 0.6667, 0.5, 0.1096], ["Si", 0.8333, 0.8333, 0.1096], ["Si", 0.6667, 1.0, 0.1096], ["Si", 0.8333, 0.3333, 0.1096], ["Si", 0.0, 0.6667, 0.1096], ["Si", 0.0, 0.1667, 0.1096], ["C", 0.1667, 0.6667, 0.1233], ["C", 0.3333, 0.0, 0.1233], ["C", 0.1667, 0.1667, 0.1233], ["C", 0.3333, 0.5, 0.1233], ["C", 0.5, 0.8333, 0.1233], ["C", 0.5, 0.3333, 0.1233], ["C", 0.6667, 0.6667, 0.1233], ["C", 0.8333, 0.0, 0.1233], ["C", 0.6667, 0.1667, 0.1233], ["C", 0.8333, 0.5, 0.1233], ["C", 0.0, 0.8333, 0.1233], ["C", 0.0, 0.3333, 0.1233], ["Si", 0.1667, 0.6667, 0.1644], ["Si", 0.3333, 0.0, 0.1644], ["Si", 0.1667, 0.1667, 0.1644], ["Si", 0.3333, 0.5, 0.1644], ["Si", 0.5, 0.8333, 0.1644], ["Si", 0.5, 0.3333, 0.1644], ["Si", 0.6667, 0.6667, 0.1644], ["Si", 0.8333, 0.0, 0.1644], ["Si", 0.6667, 0.1667, 0.1644], ["Si", 0.8333, 0.5, 0.1644], ["Si", 0.0, 0.8333, 0.1644], ["Si", 0.0, 0.3333, 0.1644], ["C", 1.0, 0.5, 0.1779], ["C", 0.1667, 0.8333, 0.1779], ["C", 0.0, 0.0, 0.1779], ["C", 0.1667, 0.3333, 0.1779], ["C", 0.3333, 0.6667, 0.1779], ["C", 0.3333, 0.1667, 0.1779], ["C", 0.5, 0.5, 0.1779], ["C", 0.6667, 0.8333, 0.1779], ["C", 0.5, 1.0, 0.1779], ["C", 0.6667, 0.3333, 0.1779], ["C", 0.8333, 0.6667, 0.1779], ["C", 0.8333, 0.1667, 0.1779], ["Si", 1.0, 0.5, 0.2191], ["Si", 0.1667, 0.8333, 0.2191], ["Si", 0.0, 0.0, 0.2191], ["Si", 0.1667, 0.3333, 0.2191], ["Si", 0.3333, 0.6667, 0.2191], ["Si", 0.3333, 0.1667, 0.2191], ["Si", 0.5, 0.5, 0.2191], ["Si", 0.6667, 0.8333, 0.2191], ["Si", 0.5, 1.0, 0.2191], ["Si", 0.6667, 0.3333, 0.2191], ["Si", 0.8333, 0.6667, 0.2191], ["Si", 0.8333, 0.1667, 0.2191], ["C", 0.1667, 0.6667, 0.2328], ["C", 0.3333, 0.0, 0.2328], ["C", 0.1667, 0.1667, 0.2328], ["C", 0.3333, 0.5, 0.2328], ["C", 0.5, 0.8333, 0.2328], ["C", 0.5, 0.3333, 0.2328], ["C", 0.6667, 0.6667, 0.2328], ["C", 0.8333, 0.0, 0.2328], ["C", 0.6667, 0.1667, 0.2328], ["C", 0.8333, 0.5, 0.2328], ["C", 0.0, 0.8333, 0.2328], ["C", 0.0, 0.3333, 0.2328], ["H", 0.1667, 0.6667, 0.2561], ["H", 0.3333, 0.0, 0.2561], ["H", 0.1667, 0.1667, 0.2561], ["H", 0.3333, 0.5, 0.2561], ["H", 0.5, 0.8333, 0.2561], ["H", 0.5, 0.3333, 0.2561], ["H", 0.6667, 0.6667, 0.2561], ["H", 0.8333, 0.0, 0.2561], ["H", 0.6667, 0.1667, 0.2561], ["H", 0.8333, 0.5, 0.2561], ["H", 0.0, 0.8333, 0.2561], ["H", 0.0, 0.3333, 0.2561], ["La", 0.814, 0.2966, 0.7389], ["O", 0.7139, 0.8663, 0.8446], ["O", 0.3352, 0.4225, 0.91], ["La", 0.2701, 0.4151, 0.8631], ["O", 0.0756, 0.4369, 0.901], ["O", 0.654, 0.835, 0.9636], ["Sm", 0.2656, 0.4544, 0.7302], ["O", 0.9947, 0.0184, 0.783], ["La", 0.128, 0.7389, 0.7326], ["La", 0.8934, 0.3051, 0.8633], ["O", 0.9909, 0.0084, 0.6314], ["O", 0.172, 0.8234, 0.9648], ["O", 0.0929, 0.7464, 0.6837], ["O", 0.2877, 0.4494, 0.7845], ["La", 0.5213, 0.8813, 0.8587], ["O", 0.8317, 0.6704, 0.9632], ["La", 0.4042, 0.1663, 0.7296], ["O", 0.5673, 0.0841, 0.7395], ["Sm", 0.3072, 0.7629, 0.6649], ["Sm", 0.9167, 0.9638, 0.8707], ["La", 0.4047, 0.2835, 0.9349], ["O", 0.0567, 0.9035, 0.8436], ["O", 0.3874, 0.1657, 0.7816], ["O", 0.6048, 0.4513, 0.9099], ["La", 0.0556, 0.3079, 0.6649], ["O", 0.8306, 0.7743, 0.9051], ["O", 0.7994, 0.1365, 0.7799], ["O", 0.745, 0.2864, 0.904], ["La", 0.0409, 0.2579, 0.7966], ["La", 0.0295, 0.2216, 0.9289], ["O", 0.4925, 0.9681, 0.6311], ["O", 0.3316, 0.6413, 0.6299], ["O", 0.9996, 0.4863, 0.6335], ["La", 0.9778, 0.0439, 0.7312], ["O", 0.7338, 0.8341, 0.7419], ["O", 0.1868, 0.5231, 0.6886], ["O", 0.6582, 0.3318, 0.6344], ["O", 0.8984, 0.55, 0.7265], ["La", 0.5744, 0.3027, 0.8678], ["O", 0.8281, 0.1591, 0.6329], ["O", 0.4626, 0.4202, 0.7381], ["O", 0.649, 0.3241, 0.9626], ["O", 0.3151, 0.6852, 0.7435], ["Sm", 0.4753, 0.406, 0.792], ["O", 0.4675, 0.7999, 0.9081], ["La", 0.4769, 0.3631, 0.6679], ["La", 0.6047, 0.6725, 0.9242], ["O", 0.1227, 0.0599, 0.9049], ["O", 0.0288, 0.4549, 0.8165], ["La", 0.7458, 0.8644, 0.7956], ["O", 0.1187, 0.7512, 0.9055], ["O", 0.1798, 0.835, 0.6311], ["La", 0.2783, 0.6631, 0.8001], ["O", 0.0195, 0.0283, 0.9655], ["La", 0.1478, 0.9846, 0.667], ["Sm", 0.5428, 0.8664, 0.7359], ["Sm", 0.0196, 0.8624, 0.9356], ["O", 0.8609, 0.2071, 0.6941], ["O", 0.6466, 0.3265, 0.6971], ["O", 0.3233, 0.1803, 0.6319], ["O", 0.4999, 0.5041, 0.9647], ["O", 0.047, 0.2949, 0.7444], ["O", 0.917, 0.911, 0.689], ["O", 0.5443, 0.8583, 0.6855], ["O", 0.0145, 0.506, 0.9628], ["O", 0.1604, 0.975, 0.7361], ["La", 0.5769, 0.1093, 0.7967], ["O", 0.3822, 0.0446, 0.6847], ["O", 0.807, 0.4738, 0.8544], ["O", 0.5223, 0.8596, 0.7888], ["O", 0.8345, 0.6801, 0.6324], ["O", 0.4745, 0.9906, 0.966], ["O", 0.431, 0.1129, 0.9011], ["La", 0.6288, 0.1219, 0.6701], ["O", 0.3612, 0.6451, 0.8452], ["O", 0.2207, 0.247, 0.6921], ["O", 0.1956, 0.3402, 0.9658], ["La", 0.1731, 0.9676, 0.7996], ["O", 0.6938, 0.6239, 0.7889], ["Sm", 0.2296, 0.9426, 0.8759], ["La", 0.7066, 0.5937, 0.7359], ["La", 0.872, 0.5457, 0.6703], ["O", 0.6722, 0.6005, 0.6851], ["O", 0.0438, 0.2056, 0.8488], ["La", 0.8333, 0.4965, 0.9249], ["O", 0.6981, 0.3661, 0.7792], ["O", 0.8275, 0.0789, 0.8995], ["O", 0.5064, 0.5176, 0.6312], ["O", 0.6557, 0.1458, 0.8451], ["O", 0.3457, 0.9332, 0.8331], ["O", 0.4154, 0.3429, 0.8388], ["La", 0.8755, 0.557, 0.8092], ["La", 0.628, 0.0637, 0.9278], ["O", 0.8338, 0.1695, 0.9632], ["La", 0.2274, 0.6448, 0.9275], ["La", 0.7243, 0.8065, 0.6619], ["O", 0.0976, 0.7303, 0.7846]]}, "definitions": "The barrier for holes is the channel's valence edge less the insulator's, and that for electrons is the insulator's conduction edge less the channel's. By our own rule, the glass's valence edge passes over one filled level for every 20 anions, which in oxides usually puts it 0.2 to 0.7 eV under the highest, and with nitrogen can put it further. Its conduction edge passes over up to as many empty levels that are spread over fewer than ten atoms.", "notes_on_the_results": {"caveats": ["Half or more of this design's stacks partly crystallised, so its mean barriers aren't those of a wholly amorphous insulator."]}, "run_times": ["r²SCAN and HSE06 on the channel's crystal in our DFT code (8 atoms): 8 s on 16 vCPUs (Intel Xeon).", "melt, quench and vibrations of the glass with PET-MAD, 6 runs (90 atoms): 1,674 to 1,742 s each on 4 vCPUs (AMD EPYC).", "r²SCAN relaxation of the glass in our DFT code, 6 runs (90 atoms): 443 to 1,576 s each on 16 vCPUs (AMD EPYC, Intel Xeon).", "levels of the glass in our DFT code, once with HSE06 and twice with dielectric-dependent PBE0, 6 runs (90 atoms): 306 to 807 s each on 16 vCPUs (AMD EPYC, Intel Xeon).", "melt and quench of the insulator on the channel with PET-MAD, 10 runs (265 atoms): 685 to 6,556 s each on 16 vCPUs (AMD EPYC, Intel Xeon).", "r²SCAN relaxation of the stack in our DFT code, 10 runs (361 atoms): 287 to 1,884 s each on 16 vCPUs (AMD EPYC, Intel Xeon)."]}